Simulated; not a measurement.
{"formula": "In2O3", "crystal": "In2O3", "space_group": "Ia-3", "property": "how much a point defect lowers the lattice thermal conductivity", "of": {"defect": "Sc on In's site", "site": "24d (0.2838, 0, 0.25)", "charge": 0, "unpaired_electrons": 0, "guest's_distance_from_that_site_in_r²SCAN_Å": 0.0, "masses_amu": {"Sc": 45.0, "In": 114.8}, "1e20_per_cm3_as_percent_of_the_atoms": 0.13}, "series": ["Defects on In's site in In2O3, at a charge of 0, as scatterers of heat", "Sc on In's site in In2O3, at each charge, as a scatterer of heat", "Sc on In's site in different crystals, at a charge of 0, as a scatterer of heat"], "method": {"programs": "VASP 6.6.1 for the forces, phono3py 4.13 for three-phonon scattering and the Boltzmann equation, FourPhonon 1.3 for four-phonon scattering, and our own scripts for the sum over the three lowest branches, isotope scattering (by Tamura's formula), relaxations, force constants and T-matrix", "steps": ["The defect's spin and starting structure were taken from a separate search of ours in VASP, among several structures. By that search's energies in r²SCAN, set against HSE06's band edges, this is its stable charge for Fermi levels from 0.57 to 2.61 eV above the valence-band top, in a gap of 2.61 eV.", "It was relaxed in r²SCAN in supercells of 80 and 160 sites, and from r²SCAN's structure in HSE06 and in PBEsol in 80, each at that method's own lattice constants. Its distances and stretching constants are given for the large supercell in r²SCAN, and for the small one in the other two.", "In each of those, force constants were calculated for the guest and its first neighbours, and for any far-moved or spin-bearing atoms and their neighbours, by moves of ±0.02 Å, with symmetry used for equivalent atoms. In r²SCAN's small supercell that was done for the nearest 13 atoms, out to about the second neighbours, and every method takes the outer ones' part from there. HSE06 and PBEsol take the change from the small supercell to the large one from r²SCAN. Further out, to about 9 Å, the change in the force constants comes from the defect's strain and the pure crystal's third-order constants.", "Each phonon's rate of scattering is the T-matrix's, which holds to all orders for one defect in an endless crystal (after Mingo and others, 2010). It's averaged over the defect's orientations, multiplied by the concentration, and added to the phonon's other rates. A rate that is given for a frequency is a weighted mean over the phonons within about 12% of it, each scaled to it as the fourth power (or within about 20% and as the square, for the pure crystal's). So near a sharp resonance it can be far from the rate at that very frequency. Mass and bonds interfere, so their separate parts don't add up to the whole. A resonance here is a frequency at which one scattering channel's phase shift rises through an odd multiple of π/2, where that channel scatters as strongly as it can. It may be sharp or very broad, and is counted only if the shift goes on by at least 0.1π before it falls back. The shifts are found with the crystal's spectrum smoothed over about 0.2% of its highest frequency, so a resonance that needs a sharper feature of that spectrum, such as a flat band's edge, isn't counted. In 200 tests on coarser grids of frequencies and wavevectors, 96% gave the same result within 3%. In the others the lowest resonance moved by up to 60%, or was found on only one grid.", "The pure crystal was relaxed in each method, at 0 K and with no thermal expansion. HSE06's was relaxed in r²SCAN with the hybrid's change in the forces and stress added, as found in a supercell of 80 atoms.", "Its harmonic force constants come from moving each atom by ±0.02 Å, in r²SCAN in a supercell of 160 atoms. HSE06's and PBEsol's are those, plus the method's own difference from r²SCAN in 80 atoms. Each supercell has one k-point, away from Γ, and a cutoff of 420 eV. The dipoles' long-range part has VASP's Born charges in PBEsol, and the electronic permittivity in r²SCAN from our DFT code. It's multiplied by 1.06 in HSE06 and 0.88 in PBEsol, as fitted to their distant force constants.", "Its third- and fourth-order constants were fitted to the forces in small, randomly shaken supercells, in r²SCAN and in PBEsol. HSE06 has no fit of its own. It takes r²SCAN's, with the third order multiplied by 1.03, the ratio of the two methods' cubic forces in one shaken supercell.", "The conductivity is the lattice's alone, with three-phonon, four-phonon and natural isotope scattering, and is a mean over directions unless one is named. Relaxation times were summed over a mesh of 343 wavevectors, except in the three lowest branches, which our own script summed over 6,000 distinct ones that crowd towards Γ. There the three- and four-phonon rates are interpolated, with the three-phonon ones near Γ calculated on meshes two and four times as fine. For longer waves than were calculated, both are taken to fall as the square of the frequency. What the full solution of the Boltzmann equation adds to the relaxation times' result was taken from a mesh of 125 wavevectors, and the tunnelling between branches was added."], "known_error": "This method missed our pass mark against measurements at 300 K. For 11 impurities that give few free carriers, r²SCAN's added thermal resistivity is typically off by a factor of 1.6, either way, where the mark was 1.5. The worst three are off by 2.5 to 3, and the conductivity itself typically by 22%. Of 21 pairs of their samples that differ clearly, 15 are in the right order. A twelfth impurity gave no result. No oxide is in that check. The change in the force constants is cut off beyond the nearest atoms, in every method alike. Against r²SCAN's own forces for a frozen sound wave, on ten dopants, that put the bonds' part of the scattering off by about 10% in the middle of the acoustic band, and by a typical factor of 1.5 (2.7 at worst) at the lowest frequencies tested, either way. Against published calculations of 12 defects, r²SCAN's added resistivity is within 40% for nine. For three shallow dopants it's about two to four times smaller than theirs, which we haven't explained."}, "results": {"r²SCAN": {"mean_conductivity_at_300_K_W_per_m_K": {"pure": 12.9, "1e17 per cm³": 12.9, "1e18 per cm³": 12.9, "1e19 per cm³": 12.8, "1e20 per cm³": 12.5, "1e21 per cm³": 10.3}, "defects_per_cm3_that_lower_it_by": {"a tenth": 3.8e+20, "half": "over 1e21"}, "with_1e20_defects_per_cm3": {"fall_at_300_K_percent": 3.2, "added_thermal_resistivity_at_300_K_m_K_per_kW": 2.6, "conductivity_at_300_K_with_part_of_the_scattering_W_per_m_K": {"the change of mass alone": 12.5, "the change of the bonds alone": 12.8}, "other_conductivities_W_per_m_K": {"at 200 K": {"pure": 22.4, "with_defects": 21.1}, "at 400 K": {"pure": 9.29, "with_defects": 9.08}, "at 600 K": {"pure": 6.12, "with_defects": 6.04}, "with boundaries that limit free paths to 20 nm, at 300 K": {"pure": 3.85, "with_defects": 3.72}, "with boundaries that limit free paths to 100 nm, at 300 K": {"pure": 6.41, "with_defects": 6.16}, "with boundaries that limit free paths to 1000 nm, at 300 K": {"pure": 10.1, "with_defects": 9.78}}, "below_which_half_of_the_heat_is_carried_by_relaxation_times_at_300_K": {"frequency_THz": {"pure": 1.6}, "free_path_nm": {"pure": 140}}, "mean_scattering_rates_of_phonons_at_300_K_per_ns": {"0.5 THz": {"by_the_defects": 0.006, "by_their_mass_alone": 0.0057, "by_their_bonds_alone": 0.00039, "in_the_pure_crystal": 4.0}, "1 THz": {"by_the_defects": 0.091, "by_their_mass_alone": 0.086, "by_their_bonds_alone": 0.0093, "in_the_pure_crystal": 14}, "1.5 THz": {"by_the_defects": 0.45, "by_their_mass_alone": 0.42, "by_their_bonds_alone": 0.063, "in_the_pure_crystal": 30}, "2 THz": {"by_the_defects": 1.5, "by_their_mass_alone": 1.3, "by_their_bonds_alone": 0.27, "in_the_pure_crystal": 52}, "3 THz": {"by_the_defects": 8.9, "by_their_mass_alone": 6.8, "by_their_bonds_alone": 1.6, "in_the_pure_crystal": 110}, "4 THz": {"by_the_defects": 27, "by_their_mass_alone": 26, "by_their_bonds_alone": 2.8, "in_the_pure_crystal": 190}}}, "lowest_resonance": "none up to 4.8 THz, below which over 90% of the pure crystal's heat is carried", "the_guest's_neighbours": [{"to": "2 O", "distance_Å": 2.1, "stretching_constant_eV_per_Å2": 4.2}, {"to": "2 O", "distance_Å": 2.15, "stretching_constant_eV_per_Å2": 3.0}, {"to": "2 O", "distance_Å": 2.21, "stretching_constant_eV_per_Å2": 1.9}], "In's_neighbours_in_the_pure_crystal": [{"to": "2 O", "distance_Å": 2.14, "stretching_constant_eV_per_Å2": 6.1}, {"to": "2 O", "distance_Å": 2.21, "stretching_constant_eV_per_Å2": 3.6}, {"to": "2 O", "distance_Å": 2.23, "stretching_constant_eV_per_Å2": 3.3}], "principal_stiffnesses_against_moving_that_atom_alone_eV_per_Å2": {"Sc": [13.2, 15.3, 16.0], "In in the pure crystal": [12.9, 16.6, 19.3]}}, "HSE06": {"mean_conductivity_at_300_K_W_per_m_K": {"pure": 12.3, "1e17 per cm³": 12.3, "1e18 per cm³": 12.3, "1e19 per cm³": 12.3, "1e20 per cm³": 11.9, "1e21 per cm³": 10.1}, "defects_per_cm3_that_lower_it_by": {"a tenth": 4.4e+20, "half": "over 1e21"}, "with_1e20_defects_per_cm3": {"fall_at_300_K_percent": 2.8, "added_thermal_resistivity_at_300_K_m_K_per_kW": 2.4, "conductivity_at_300_K_with_part_of_the_scattering_W_per_m_K": {"the change of mass alone": 12.0, "the change of the bonds alone": 12.2}, "other_conductivities_W_per_m_K": {"at 200 K": {"pure": 21.1, "with_defects": 20.1}, "at 400 K": {"pure": 8.93, "with_defects": 8.75}, "at 600 K": {"pure": 5.99, "with_defects": 5.92}, "with boundaries that limit free paths to 20 nm, at 300 K": {"pure": 3.85, "with_defects": 3.73}, "with boundaries that limit free paths to 100 nm, at 300 K": {"pure": 6.29, "with_defects": 6.07}, "with boundaries that limit free paths to 1000 nm, at 300 K": {"pure": 9.77, "with_defects": 9.46}}, "below_which_half_of_the_heat_is_carried_by_relaxation_times_at_300_K": {"frequency_THz": {"pure": 1.6}, "free_path_nm": {"pure": 130}}, "mean_scattering_rates_of_phonons_at_300_K_per_ns": {"0.5 THz": {"by_the_defects": 0.0056, "by_their_mass_alone": 0.0053, "by_their_bonds_alone": 0.0003, "in_the_pure_crystal": 4.2}, "1 THz": {"by_the_defects": 0.085, "by_their_mass_alone": 0.081, "by_their_bonds_alone": 0.0072, "in_the_pure_crystal": 14}, "1.5 THz": {"by_the_defects": 0.42, "by_their_mass_alone": 0.4, "by_their_bonds_alone": 0.05, "in_the_pure_crystal": 32}, "2 THz": {"by_the_defects": 1.3, "by_their_mass_alone": 1.2, "by_their_bonds_alone": 0.21, "in_the_pure_crystal": 55}, "3 THz": {"by_the_defects": 8.6, "by_their_mass_alone": 6.6, "by_their_bonds_alone": 1.5, "in_the_pure_crystal": 120}, "4 THz": {"by_the_defects": 27, "by_their_mass_alone": 26, "by_their_bonds_alone": 2.9, "in_the_pure_crystal": 210}}}, "lowest_resonance": "none up to 4.8 THz, below which over 90% of the pure crystal's heat is carried", "the_guest's_neighbours": [{"to": "2 O", "distance_Å": 2.09, "stretching_constant_eV_per_Å2": 3.8}, {"to": "2 O", "distance_Å": 2.15, "stretching_constant_eV_per_Å2": 2.8}, {"to": "2 O", "distance_Å": 2.2, "stretching_constant_eV_per_Å2": 1.8}], "In's_neighbours_in_the_pure_crystal": [{"to": "2 O", "distance_Å": 2.13, "stretching_constant_eV_per_Å2": 5.9}, {"to": "2 O", "distance_Å": 2.21, "stretching_constant_eV_per_Å2": 3.4}, {"to": "2 O", "distance_Å": 2.22, "stretching_constant_eV_per_Å2": 3.3}], "principal_stiffnesses_against_moving_that_atom_alone_eV_per_Å2": {"Sc": [13.2, 15.4, 16.1], "In in the pure crystal": [12.9, 16.7, 19.6]}}, "PBEsol": {"mean_conductivity_at_300_K_W_per_m_K": {"pure": 12.2, "1e17 per cm³": 12.2, "1e18 per cm³": 12.2, "1e19 per cm³": 12.2, "1e20 per cm³": 11.8, "1e21 per cm³": 9.81}, "defects_per_cm3_that_lower_it_by": {"a tenth": 3.8e+20, "half": "over 1e21"}, "with_1e20_defects_per_cm3": {"fall_at_300_K_percent": 3.2, "added_thermal_resistivity_at_300_K_m_K_per_kW": 2.7, "conductivity_at_300_K_with_part_of_the_scattering_W_per_m_K": {"the change of mass alone": 11.8, "the change of the bonds alone": 12.1}, "other_conductivities_W_per_m_K": {"at 200 K": {"pure": 21.1, "with_defects": 20.0}, "at 400 K": {"pure": 8.81, "with_defects": 8.61}, "at 600 K": {"pure": 5.85, "with_defects": 5.77}, "with boundaries that limit free paths to 20 nm, at 300 K": {"pure": 3.67, "with_defects": 3.54}, "with boundaries that limit free paths to 100 nm, at 300 K": {"pure": 6.1, "with_defects": 5.86}, "with boundaries that limit free paths to 1000 nm, at 300 K": {"pure": 9.62, "with_defects": 9.27}}, "below_which_half_of_the_heat_is_carried_by_relaxation_times_at_300_K": {"frequency_THz": {"pure": 1.5}, "free_path_nm": {"pure": 130}}, "mean_scattering_rates_of_phonons_at_300_K_per_ns": {"0.5 THz": {"by_the_defects": 0.0066, "by_their_mass_alone": 0.0062, "by_their_bonds_alone": 0.00049, "in_the_pure_crystal": 4.2}, "1 THz": {"by_the_defects": 0.1, "by_their_mass_alone": 0.094, "by_their_bonds_alone": 0.011, "in_the_pure_crystal": 14}, "1.5 THz": {"by_the_defects": 0.5, "by_their_mass_alone": 0.46, "by_their_bonds_alone": 0.078, "in_the_pure_crystal": 31}, "2 THz": {"by_the_defects": 1.6, "by_their_mass_alone": 1.4, "by_their_bonds_alone": 0.33, "in_the_pure_crystal": 56}, "3 THz": {"by_the_defects": 9.1, "by_their_mass_alone": 7.1, "by_their_bonds_alone": 1.7, "in_the_pure_crystal": 120}, "4 THz": {"by_the_defects": 27, "by_their_mass_alone": 26, "by_their_bonds_alone": 3.9, "in_the_pure_crystal": 190}}}, "lowest_resonance": "none up to 4.6 THz, below which over 90% of the pure crystal's heat is carried", "the_guest's_neighbours": [{"to": "2 O", "distance_Å": 2.09, "stretching_constant_eV_per_Å2": 3.9}, {"to": "2 O", "distance_Å": 2.13, "stretching_constant_eV_per_Å2": 3.0}, {"to": "2 O", "distance_Å": 2.2, "stretching_constant_eV_per_Å2": 1.9}], "In's_neighbours_in_the_pure_crystal": [{"to": "2 O", "distance_Å": 2.14, "stretching_constant_eV_per_Å2": 5.8}, {"to": "2 O", "distance_Å": 2.21, "stretching_constant_eV_per_Å2": 3.5}, {"to": "2 O", "distance_Å": 2.23, "stretching_constant_eV_per_Å2": 3.3}], "principal_stiffnesses_against_moving_that_atom_alone_eV_per_Å2": {"Sc": [12.3, 14.3, 14.9], "In in the pure crystal": [12.3, 15.7, 18.3]}}}, "agreement": "At 300 K, 1e20 of these defects per cm³ lower the mean conductivity by 3.2% in r²SCAN, 2.8% in HSE06 and 3.2% in PBEsol. So the methods agree closely on the added resistivity, whose largest value is 1.15 times the smallest. Beside that of the In that it replaces, the guest's mean stiffness is 9% lower in r²SCAN, 9% lower in HSE06 and 10% lower in PBEsol. In every method the change of mass alone scatters more than that of the bonds. None of them has a resonance in the range that was searched.", "structure": {"host": {"cell_in_Å": {"r²SCAN": {"a": 10.176}, "HSE06": {"a": 10.151}, "PBEsol": {"a": 10.17}}, "sites_in_r²SCAN": [["In", "8a", 0.0, 0.0, 0.0], ["In", "24d", 0.2838, 0.0, 0.25], ["O", "48e", 0.0954, 0.1402, 0.6321]], "starting_structure": "a measured one from the Crystallography Open Database"}, "the_guest's_place_in_r²SCAN_as_fractions_of_the_cell": [0.284, 0.0, 0.25], "nearby_atoms_in_r²SCAN_in_Å_from_the_guest_with_x_along_a_and_y_in_the_plane_of_a_and_b": [["Sc", 0.0, 0.0, 0.0], ["O", -1.52, 0.94, 1.09], ["O", -1.52, -0.94, -1.09], ["O", 0.73, 1.31, -1.53], ["O", 0.73, -1.31, 1.53], ["O", 1.21, -1.41, -1.19], ["O", 1.21, 1.41, 1.19], ["In", 2.19, 0.0, -2.54], ["In", 2.19, 0.0, 2.54], ["In", -0.34, 2.19, 2.54], ["In", 2.19, 2.54, -0.33], ["In", 2.19, -2.54, 0.33], ["In", -0.34, -2.19, -2.54]]}, "notes": {"on all the methods": ["These values are for this defect alone, spread at random, with no clusters or precipitates. The higher concentrations may be far more than the crystal can dissolve.", "Spin–orbit coupling is left out.", "In r²SCAN, the added resistivity at 1e20 per cm³ changes by 2.9% without the finest mesh of wavevectors, by relaxation times, and by 0.17% if the second neighbours' own force constants come from the strain alone.", "The pure crystal's own force constants and scattering rates were calculated once beforehand, in 3,267 core-hours, which the runs below leave out."]}, "run_times": ["r²SCAN relaxation in VASP (80 atoms): 534 s on 16 vCPUs (AMD EPYC).", "r²SCAN force constants in VASP, 3 runs (80 atoms): 722 to 2,290 s each on 16 vCPUs (AMD EPYC, Intel Xeon).", "the change in the force constants, and the supercell's stability, 4 runs: 2 to 3 s each on 4 vCPUs (AMD EPYC, Intel Xeon).", "r²SCAN relaxation in VASP (160 atoms): 1,739 s on 32 vCPUs (AMD EPYC).", "r²SCAN force constants in VASP, 4 runs (160 atoms): 2,593 to 4,477 s each on 32 vCPUs (AMD EPYC, Intel Xeon).", "the T-matrix, and the Boltzmann equation in phono3py, 3 runs: 314 to 487 s each on 16 vCPUs (AMD EPYC, Intel Xeon).", "the scattering's phase shifts, for any resonances, 3 runs: 78 to 119 s each on 16 vCPUs (AMD EPYC).", "HSE06 relaxation in VASP (80 atoms): 595 s on 32 vCPUs (AMD EPYC).", "HSE06 force constants in VASP, 4 runs (80 atoms): 1,355 to 1,946 s each on 32 vCPUs (AMD EPYC, Intel Xeon).", "PBEsol relaxation in VASP (80 atoms): 127 s on 16 vCPUs (Intel Xeon).", "PBEsol force constants in VASP (80 atoms): 1,365 s on 16 vCPUs (Intel Xeon)."]}